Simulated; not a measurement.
{"property": "capture of carriers at a defect's level", "host": "β-Si₃N₄", "formula": "Si3N4", "space_group": "P6_3/m", "defect": "vanadium (V, which isn't a vacancy) on a site of Si", "symbol": "V_Si", "level": "(+1/0)", "series": ["Capture at the levels of V_Si in β-Si₃N₄", "Capture at the (+1/0) level of V_Si in β-Si₃N₄, alone and with a neighbouring defect", "Capture at the (+1/0) level of defects on a site of Si in β-Si₃N₄", "Capture at the (+1/0) level of V on a cation's site, in several hosts"], "method": "Every value is calculated by DFT, and not measured, in our plane-wave PAW DFT code. Each is under its method's name: the screened hybrid HSE06; DD-r²SCAN, which is r²SCAN with a share of 1/ε∞ = 0.248 of unscreened exact exchange; the middle-range hybrid HISS; or plain r²SCAN, whose gap is too narrow. The cell has 168 sites, on r²SCAN's lattice, with one mean-value k-point and smooth cutoffs centred on 480 eV (HSE06 and HISS) and 510 eV (DD-r²SCAN and r²SCAN). Each charge's start came from a search of many sites, shapes and spins in r²SCAN and HSE06. HSE06 relaxed those starts. To find two states that a downhill path joins, one charge's structure is then given the other charge and relaxed. Each method relaxed both states at those spins, and followed each along the line through the minima, with closed shells kept unpolarised. Lower electronic states were searched for at both minima's structures, and not at the other points. The points take a looser SCF tolerance than the default, which moved a test's energy by under 0.2 meV. Where the carrier leaves its orbital on the defect, the difference of the two curves is extended as a straight line. Levels have Kumagai and Oba's correction (Phys. Rev. B 89, 195205), and count from that method's own band edges. The ions beyond the cell are added, as a second vibration that a point charge displaces, to the relaxation energies, Huang–Rhys factors, light, barriers and cross-sections. Cross-sections follow Alkauskas, Yan and Van de Walle (Phys. Rev. B 90, 075202), on each method's anharmonic curves. All take HSE06's electron–phonon coupling with the bands within 26 meV of the edge, uncorrected for the cell's charge, and a point charge's Sommerfeld factor at HSE06's harmonic mean mass. That analysis is by our own code. There is no spin–orbit coupling, dispersion term, vibrational entropy or narrowing of the gap by vibrations.", "lab_check": {"result": "This kind missed most of the marks that were set before it was compared with measurements. Only its levels passed. The figures are HSE06's, mostly for Si, Ge and GaN, and no gate oxide or silicon nitride was checked.", "levels": "Passed in HSE06 and DD-r²SCAN, and missed in the other two. 55 of 57 were found, and missed by 0.13 eV on average (10% of the gap), and by up to 0.67. DD-r²SCAN's missed by 0.13, HISS's by 0.18 and r²SCAN's by 0.28. Differences within a host missed by 0.14 eV, which is 90% of their mean size, though those over 0.2 eV had the right sign in 93% of pairs. The only three in oxides (Ga₂O₃ and ZnO) were all about 0.4 eV too shallow (34 to 71% of their depth). HSE06's gaps of GaN and AlN are 8% too narrow, and the other hybrids' 5 to 16% too wide. Oxides' gaps may be further off.", "relaxation_energies": "Missed. 20 were too large by 0.17 eV on average (53% of the measured mean), as an offset and not a factor, and the other hybrids' were larger still. In GaN about 0.07 eV of that comes from how the measured ones are defined. Changes within a host were good to 28%, and those over 0.1 eV had the right sign in 96% of pairs. Ten phonon energies were 37% too low, largely as they leave out the ions beyond the cell.", "light": "Missed. All 16 energies were too low, by 0.45 eV on average (17%; DD-r²SCAN's missed by 12% and HISS's by 11%) and by up to 1.3 in ZnO, though changes over 0.2 eV within a host all had the right sign. Ten widths in GaN were within 11% on average, but their order was unreliable.", "cross_sections": "Missed badly. 30 of 44 got a value. The 16 that release under three times their relaxation energy were off by a median factor of 10, and by up to 10⁵. The other 14 were off by a median factor of about 6,000, and by up to 10¹⁰ or more, nearly all too low, as were all 7 at attractive centres.", "barriers": "Missed. The cross-sections' own had a value for only 11, which missed by 0.02 eV on average, or as much as their size. Of the 16 classical barriers on the curves, 8 were under 0.1 eV, and the rest were 0.12 to 2.3 eV. So a high barrier or a small cross-section here doesn't show that the real capture is slow."}, "known_error": "A random sample, of 69 levels of 25 defects, was repeated in HSE06 in a cell about twice as large, at one k-point. In gaps over 2 eV the levels moved by 0.3% of the gap on average, the relaxation energies by 1.5% of their mean and the barriers by 5% of theirs. In narrower gaps those were 1.3%, 7% and 27%, the last mostly in a few cases. Cross-sections typically moved under twofold, but at worst by over 10⁵ (in Ge). By the later, fuller set of those repeats, about one in nine distances between the minima, and one in seven Huang–Rhys factors, moved by 10% or more. Searching 26 crossings in all coordinates changed their barriers by about 20% of their mean, and lowered 5 by over 0.1 eV. In a small cell, VASP's HSE06 repeated 172 sums of the two relaxation energies to 0.3% of their mean in the wider gaps, and to 0.5% in the narrower. In one more it ended in another electronic state, and was 55% higher. A barrier that rests on an extended curve is rough. Searching 47 defects again, with three times the random moves, found a state that was over 0.1 eV lower at 5 of their 154 stable charges (3%), all in oxides.", "definitions": "Q is the mass-weighted distance along the straight line from the higher charge's minimum (x = 0) to the lower's (x = 1). A charge's relaxation energy is its energy at the other's structure above its own minimum. Its phonon energy is from the cell's curvature along Q about that minimum, and its Huang–Rhys factor counts the phonons in its relaxation. A barrier on the curves is the least classical energy at which the two states meet, with the carrier at its band's edge. Tunnelling or a crossing off the line can make a real activation energy far lower, and a repulsive centre's field adds to it. Marcus's is (released − λ)²/4λ, for the mean relaxation energy λ, where the two are within twofold. A capture is inverted if it releases more than the final charge's relaxation energy. Light's energies are vertical ones, between the level and that band's edge. They're given where they lie in the gap and both charges keep the carrier on the defect, and don't show that it glows. A width is at half height, for a Gaussian. It takes one vibration along the line for all those in the cell, and so is narrower than they would give wherever soft and stiff ones both take part. A cross-section is for direct capture by many phonons alone, into one final structure, and is the coefficient over √(3kT/m), with the density-of-states mass. It leaves out capture through excited or hydrogen-like states, other vibrations, Auger capture and light, so a real one can be far larger. The carrier is taken to be in its band, though many oxides trap holes by themselves. A host's atom between the sites, with an empty site beside it, has sometimes just swung aside by about 1 Å, with its bonds whole. A small v is a vacancy.", "band_gap_eV": {"HSE06": 5.77, "DD-r²SCAN": 6.95, "HISS": 6.62, "r²SCAN": 4.99}, "level_above_valence_band_eV": {"HSE06": 1.13, "DD-r²SCAN": 1.44, "HISS": 1.15, "r²SCAN": 0.94}, "distance_between_the_minima_u½Å": {"HSE06": 0.77, "DD-r²SCAN": 0.78, "HISS": 0.79, "r²SCAN": 0.73}, "longest_move_of_an_atom_Å": {"HSE06": 0.07, "DD-r²SCAN": 0.07, "HISS": 0.07, "r²SCAN": 0.06}, "part_of_each_relaxation_energy_from_ions_beyond_the_cell_eV": 0.21, "states": [{"charge": 1, "net_spin_μB": 0, "structure_in_HSE06": "One V lies on a 4-fold site of Si, with 4 N at 1.78 to 1.79 Å.", "relaxation_energy_eV": {"HSE06": 0.7, "DD-r²SCAN": 0.74, "HISS": 0.78, "r²SCAN": 0.62}, "phonon_energy_meV": {"HSE06": 84, "DD-r²SCAN": 87, "HISS": 89, "r²SCAN": 81}, "Huang_Rhys_factor": {"HSE06": 7.4, "DD-r²SCAN": 7.7, "HISS": 8.0, "r²SCAN": 6.7}}, {"charge": 0, "net_spin_μB": 1, "structure_in_HSE06": "One V lies on a 4-fold site of Si, with 4 N at 1.83 to 1.87 Å.", "relaxation_energy_eV": {"HSE06": 0.72, "DD-r²SCAN": 0.77, "HISS": 0.8, "r²SCAN": 0.65}, "phonon_energy_meV": {"HSE06": 85, "DD-r²SCAN": 87, "HISS": 89, "r²SCAN": 83}, "Huang_Rhys_factor": {"HSE06": 7.7, "DD-r²SCAN": 8.0, "HISS": 8.3, "r²SCAN": 7.0}}], "electron_capture": {"reaction": "V_Si(+1) + e⁻ → V_Si(0)", "centre": "attractive", "energy_released_eV": {"HSE06": 4.63, "DD-r²SCAN": 5.51, "HISS": 5.48, "r²SCAN": 4.05}, "barrier_on_the_curves_eV": {"HSE06": "over 2.5", "DD-r²SCAN": "over 2.5", "HISS": "over 2.5", "r²SCAN": "over 2.5"}, "Marcus's_barrier_eV": {"HSE06": "over 2.5", "DD-r²SCAN": "over 2.5", "HISS": "over 2.5", "r²SCAN": "over 2.5"}, "emitted_light_eV": {"HSE06": 3.91, "DD-r²SCAN": 4.75, "HISS": 4.67, "r²SCAN": 3.4}, "its_width_at_0_K_eV": {"HSE06": 0.63, "DD-r²SCAN": 0.66, "HISS": 0.67, "r²SCAN": 0.6}, "absorbed_light_that_frees_the_carrier_eV": {"HSE06": 5.33, "DD-r²SCAN": 6.26, "HISS": 6.25, "r²SCAN": 4.67}, "doubts_on_the_cross_section": "In HSE06 the capture releases over three times its relaxation energy, where one vibration gives far too little, and other routes usually take over. An attractive centre often captures much faster through its hydrogen-like states.", "direct_multiphonon_cross_section_at_300_K_cm²": {"HSE06": "under 1e-24", "DD-r²SCAN": "under 1e-24", "HISS": "under 1e-24", "r²SCAN": "under 1e-24"}, "in_HSE06": {"coupling_eV_per_u½Å": 0.02, "coupling_taken_at": "V_Si(0)", "Sommerfeld_factor_at_300_K": 14.0}}, "hole_capture": {"reaction": "V_Si(0) + h⁺ → V_Si(+1)", "centre": "neutral", "energy_released_eV": {"HSE06": 1.13, "DD-r²SCAN": 1.44, "HISS": 1.15, "r²SCAN": 0.94}, "barrier_on_the_curves_eV": {"HSE06": 0.07, "HISS": 0.05, "r²SCAN": 0.04}, "Marcus's_barrier_eV": {"HSE06": 0.06, "DD-r²SCAN": 0.15, "HISS": 0.04, "r²SCAN": 0.04}, "emitted_light_eV": {"HSE06": 0.44, "DD-r²SCAN": 0.7, "HISS": 0.37, "r²SCAN": 0.32}, "absorbed_light_that_frees_the_carrier_eV": {"HSE06": 1.86, "DD-r²SCAN": 2.2, "HISS": 1.95, "r²SCAN": 1.59}, "doubts_on_the_cross_section": "With the coupling at V_Si(0) instead, HSE06 gives 8.9e-16 cm².", "direct_multiphonon_cross_section_at_300_K_cm²": {"HSE06": 3.4e-19, "DD-r²SCAN": 9.2e-20, "HISS": 4.7e-19, "r²SCAN": 4.9e-19}, "its_range_among_the_hybrids_in_decades": 0.7, "in_HSE06": {"coupling_eV_per_u½Å": 0.0008, "coupling_taken_at": "V_Si(+1)", "Sommerfeld_factor_at_300_K": 1.0, "coefficient_at_300_K_cm³_per_s": 4e-12, "cross_section_cm²": {"150 K": 4.6e-19, "450 K": 3.1e-19}, "its_activation_energy_near_300_K_eV": -0.01}}, "agreement_between_methods": {"the_level_lies": {"in the gap's lower half": "HSE06, DD-r²SCAN, HISS and r²SCAN"}, "the_lower_barrier_on_the_curves_is": {"the hole's": "HSE06, DD-r²SCAN, HISS and r²SCAN"}, "the_electron's_capture_is": {"inverted": "HSE06, DD-r²SCAN, HISS and r²SCAN"}, "the_hole's_capture_is": {"inverted": "HSE06, DD-r²SCAN, HISS and r²SCAN"}, "range_of_λ_among_the_hybrids_as_percent_of_its_mean": 11}, "atoms_in_HSE06": {"orbital_that_takes_the_carrier": "By Löwdin's projections at x = 0.5 and one k-point, which can make like atoms differ, it has 77% on V1 (mostly d) and 9% on N1 (mostly p), and 0% on the half of the atoms that is furthest from the defect.", "bonds_and_near_distances_that_change_most_Å_from_+1_to_0": ["N1–V1 1.783 → 1.866", "Si2–N1 1.771 → 1.719", "Si3–N1 1.771 → 1.719", "N3–V1 1.784 → 1.837", "N2–V1 1.784 → 1.836", "Si1–N4 1.760 → 1.714"], "columns": "atom | place at x = 0, in Å from the defect's middle | move to x = 1, in Å | moments at x = 0 and 1, in μB | Bader charges likewise", "nearest_atoms": ["V1 | 0.00 0.00 0.00 | 0.04 0.01 0.00 | 0.00 0.92 | 2.11 1.99", "N1 | -1.42 -1.08 0.00 | -0.05 -0.01 0.00 | 0.00 0.03 | -1.94 -2.13", "N2 | -0.03 0.93 -1.52 | 0.01 0.03 -0.05 | 0.00 0.00 | -1.96 -2.09", "N3 | -0.03 0.93 1.52 | 0.01 0.03 0.05 | 0.00 0.00 | -1.96 -2.09", "N4 | 1.40 -1.12 0.00 | 0.06 -0.02 0.00 | 0.00 0.00 | -1.94 -2.07", "Si1 | 3.01 -0.40 0.00 | 0.01 -0.01 0.00 | 0.00 0.01 | 3.19 3.19", "Si2 | -2.23 -1.58 -1.49 | 0.01 0.01 0.03 | 0.00 0.01 | 3.19 3.19", "Si3 | -2.23 -1.58 1.49 | 0.01 0.01 -0.03 | 0.00 0.01 | 3.19 3.19"]}, "curves_in_HSE06": {"columns": "x | Q in u½Å | the cell's energy in eV above its own minimum, of V_Si(+1) | of V_Si(0). Brackets mark a point that the curve leaves out, as one charge's electrons are changing their state there or before it, and a dash one that wasn't obtained.", "points": ["-2.19 | -1.69 | 2.610 | 5.444", "-1.62 | -1.25 | 1.408 | 3.650", "-1.08 | -0.83 | 0.607 | 2.264", "-0.53 | -0.41 | 0.144 | 1.217", "0.00 | 0.00 | 0.000 | 0.516", "0.25 | 0.19 | 0.031 | 0.289", "0.50 | 0.39 | 0.125 | 0.128", "0.75 | 0.58 | 0.278 | 0.032", "1.00 | 0.77 | 0.491 | 0.000", "1.52 | 1.17 | 1.123 | 0.138", "2.09 | 1.61 | 2.081 | 0.598", "2.67 | 2.06 | 3.344 | 1.398", "3.29 | 2.53 | (4.930) | 2.598"]}, "host_crystal": {"primitive_cell_Å": ["0.0000 0.0000 -2.9061", "3.8027 -6.5865 0.0000", "-7.6055 0.0000 0.0000"], "supercell_matrix": [[0, 2, 1], [0, 1, -1], [-4, -1, 0]], "nearest_image_Å": 13.2, "means_over_directions_in_r²SCAN": {"optical_permittivity": 4.02, "static_permittivity": 7.75, "mean_longitudinal_optical_phonon_meV": 130}, "masses_of_one_band_and_valley_in_HSE06": {"electron": {"density_of_states": 0.71, "harmonic_mean": 0.47}, "hole": {"density_of_states": 1.0, "harmonic_mean": 0.96}}}, "run_times": ["HSE06 relaxation and search for lower electronic states in our DFT code, 3 runs (168 atoms): 16 to 23 s each on one H200.", "HSE06 in our DFT code: both charges' relaxations, the points of both curves, and the searches for lower electronic states (168 atoms): 138 s on one H200.", "HSE06 relaxation of the perfect supercell, and band edges in the primitive cell, in our DFT code (168 atoms): 27 s on one H200.", "HSE06 electron–phonon couplings with the band edges in our DFT code (168 atoms): 83 s on one H200.", "DD-r²SCAN in our DFT code: both charges' relaxations, the points of both curves, and the searches for lower electronic states (168 atoms): 187 s on one H200.", "DD-r²SCAN relaxation of the perfect supercell, and band edges in the primitive cell, in our DFT code (168 atoms): 17 s on one H200.", "HISS in our DFT code: both charges' relaxations, the points of both curves, and the searches for lower electronic states (168 atoms): 225 s on one H200.", "HISS relaxation of the perfect supercell, and band edges in the primitive cell, in our DFT code (168 atoms): 37 s on one H200.", "r²SCAN in our DFT code: both charges' relaxations, the points of both curves, and the searches for lower electronic states (168 atoms): 439 s on 32 vCPUs (AMD EPYC).", "r²SCAN relaxation of the perfect supercell, and band edges in the primitive cell, in our DFT code (168 atoms): 12 s on 32 vCPUs (AMD EPYC)."]}